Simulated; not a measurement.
{"formula": "Cr3As", "space_group": "Pm-3n", "property": "magnetic ground state among collinear orders", "method": {"name": "r²SCAN", "program": "dft", "known_error": "On metals of V to Ni other than oxides and halides in our tests, it told rightly whether a magnet has a net moment or is an antiferromagnet in 82 of 96, made strong magnets' net moments 14% too large on average, and gave moments to 13 of 22 that have no magnetic order. Its competing phases and elements may have used any of our builds. Put on one zero, their energies agreed within 0.13 meV per atom in nine of ten, but about one magnetic run in fifty ended in another state."}, "notes": ["The moments are spins alone, and a site's is that within a sphere whose radius is about 0.4 of its atom's shortest bond.", "r²SCAN puts the magnetic metals Cr, Fe and Co too low in energy beside many of their compounds, so one that has been made can seem unstable, most of all where that element is among its competing phases.", "Plain r²SCAN's moments in the antiferromagnetic metals that we tested were about right where the measured ones are large, but 1 to 2 μB too high where those are about 2 μB or less. Plain r²SCAN also gives moments, small or large, to many metals that have no magnetic order."], "caution": "Some of these results are doubtful; see the notes after them.", "values": {"magnetic_order": "antiferromagnetic", "kind_of_order_is_decided_in_this_method": true, "net_moment_μB_per_formula_unit": 0.0, "site_moments_μB": {"Cr": [2.31, -2.31]}, "list_of_orders": [{"order": "the ground state's order (spins opposed in all of the Cr–Cr pairs at 2.36 Å and half at 2.89 Å)", "energy_meV_per_magnetic_atom": -205}, {"order": "spins opposed in 2/3 of the Cr–Cr pairs at 2.36 Å and 2/3 at 2.89 Å", "energy_meV_per_magnetic_atom": -126}, {"order": "spins opposed in half of the Cr–Cr pairs at 2.36 Å and half at 2.89 Å (1.3 μB on Cr)", "energy_meV_per_magnetic_atom": -43}, {"order": "spins opposed in 1/3 of the Cr–Cr pairs at 2.36 Å and 1/3 at 2.89 Å (0.6 to 0.9 μB on Cr)", "energy_meV_per_magnetic_atom": -11.4}, {"order": "no moments", "energy_meV_per_magnetic_atom": 0}]}, "structure": {"cell": {"a": 4.717}, "sites": [["Cr", "6c", 0.25, 0, 0.5], ["As", "2a", 0, 0, 0]], "relaxed_in": "r²SCAN", "starting_structure": "a calculated one from the Alexandria database"}, "ground_state": {"method": "r²SCAN", "program": "dft", "energy_above_hull_meV_per_atom": 271}, "notes_on_the_results": {"notes": ["By their coarse meshes of k-points, the list's energies can be several meV off.", "Another structure of this formula, one built by analogy with a form of Mn₃As, in space group Cmcm, lies 172 meV per atom below the crystal.", "Spins are opposed in all of the Cr–Cr pairs at 2.36 Å and in half at 2.89 Å. The spins form alternating (111) layers, 1.4 Å apart.", "This is the lowest state found from 25 collinear starts. The list's distances and energies, per Cr, are from rougher runs with fewer k-points, on one structure close to the final one. With the two compared states relaxed and with the full k-points, this state lies 64 meV per Cr below the state without moments. The list leaves out further states, from −8.6 up.", "In its magnetic order, a distortion strains the crystal by up to 0.5% and shifts atoms by up to 0.06 Å, which is averaged out in the structure that is given."]}}